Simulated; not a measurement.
{"formula": "CaPd2Zn9", "space_group": "I4_1/amd", "property": "electric field gradients and quadrupole couplings", "method": {"name": "r²SCAN", "program": "our DFT code", "known_error": "In our tests on 74 crystals, 83 quadrupole couplings of various elements lay typically 10% from the measured ones, and within 25% four times in five, though small ones can be far off."}, "notes": ["The gradients are for atoms at rest. Vzz is the tensor's principal value of largest size. A coupling is the size of eQVzz/h, for the isotope's tabulated quadrupole moment Q (Stone, IAEA, INDC(NDS)-0833, 2021). A site's number counts its element's sites in the structure's order.", "The gradient at Pd is what is left of large parts that cancel. In our repeats of gradients over 0.3 × 10²¹ V/m² that passed our other checks, our DFT code's and VASP's sizes differed by over a quarter at 3 of 36 sites of Pd and 12 of 55 of Pt."], "caution": "Some of these results are doubtful; see the notes after them.", "structure": {"origin_choice": 2, "cell": {"a": 10.48, "c": 6.907}, "sites": [["Ca", "4a", 0, 0.75, 0.125], ["Pd", "8d", 0, 0, 0.5], ["Zn", "4b", 0, 0.25, 0.375], ["Zn", "32i", 0.1218, 0.0414, 0.1797]], "relaxed_in": "r²SCAN", "starting_structure": "a calculated one from the Alexandria database"}, "values": {"sites": {"Ca": {"Vzz_1e21_V_per_m2": 0.06, "asymmetry": 0.0, "isotope": "43Ca", "quadrupole_coupling_size_MHz": 0.055, "highest_NQR_line_MHz": 0.012}, "Pd": {"Vzz_1e21_V_per_m2": -3.71, "asymmetry": 0.83, "isotope": "105Pd", "quadrupole_coupling_size_MHz": 59.2, "highest_NQR_line_MHz": 16.1}, "Zn1": {"Vzz_1e21_V_per_m2": 3.25, "asymmetry": 0.0, "Vzz_axis": "along c", "isotope": "67Zn", "quadrupole_coupling_size_MHz": 9.58, "highest_NQR_line_MHz": 2.88}, "Zn2": {"Vzz_1e21_V_per_m2": -3.36, "asymmetry": 0.63, "Vzz_axis": "along its bonds to Pd and Zn", "isotope": "67Zn", "quadrupole_coupling_size_MHz": 9.91, "highest_NQR_line_MHz": 2.79}}}, "ground_state": {"method": "r²SCAN", "program": "our DFT code", "energy_above_hull_meV_per_atom": 14, "magnetic_order": "none"}, "notes_on_the_results": {"notes": ["At Ca and Pd, a coarser mesh of k-points may change the gradient by up to a quarter, or by 0.04 × 10²¹ V/m² where it is small.", "Where the asymmetry is near 1, Vzz's sign and axis say little."]}, "run_times": {"this_property": ["Our DFT code, r²SCAN single point with electric field gradients, 2 runs (24 atoms): 13 s (256 k-points) and 29 s (500 k-points) on 16 vCPUs."]}}